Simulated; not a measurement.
{"formula": "YPt2GaAl", "space_group": "I-4m2", "property": "electric field gradients and quadrupole couplings", "method": {"name": "r²SCAN", "program": "dft", "known_error": "These runs use's own PAW data, which differ from the ground state's."}, "notes": ["The gradients are for atoms at rest. Vzz is the tensor's principal value of largest size. A coupling is the size of eQVzz/h, for the isotope's tabulated quadrupole moment Q (Stone, IAEA, INDC(NDS)-0833, 2021).", "Spin–orbit coupling is left out, which can move the gradients at and beside Pt. In our tests it moved some heavy elements' by next to nothing, and Bi's in Bi₂Se₃ by over half.", "We haven't compared a gradient at Pt with measurement, so the known error doesn't cover it."], "caution": "Some of these results are doubtful; see the notes after them.", "values": {"sites": {"Y": {"Vzz_1e21_V_per_m2": 8.77, "asymmetry": 0.0}, "Pt": {"Vzz_1e21_V_per_m2": -16.4, "asymmetry": 0.12, "Vzz_axis": "along c (towards a neighbouring Pt)"}, "Ga": {"Vzz_1e21_V_per_m2": -1.52, "asymmetry": 0.0, "isotope": "69Ga", "quadrupole_coupling_size_MHz": 6.27, "highest_NQR_line_MHz": 3.13}, "Al": {"Vzz_1e21_V_per_m2": -1.08, "asymmetry": 0.0, "isotope": "27Al", "quadrupole_coupling_size_MHz": 3.84, "highest_NQR_line_MHz": 1.15}}}, "structure": {"cell": {"a": 4.002, "c": 11.549}, "sites": [["Y", "2a", 0, 0, 0], ["Pt", "4e", 0, 0, 0.3837], ["Ga", "2c", 0, 0.5, 0.25], ["Al", "2d", 0, 0.5, 0.75]], "relaxed_in": "r²SCAN", "starting_structure": "a calculated one from the Alexandria database"}, "ground_state": {"method": "r²SCAN", "program": "dft", "energy_above_hull_meV_per_atom": 60, "magnetic_order": "none"}, "notes_on_the_results": {"notes": ["By Löwdin's projections in the DFT code, Pt's d orbitals hold 9.04 electrons, and dxy + dx²−y² − (dxz + dyz)/2 − dz² is +0.04, with z along the axis of Vzz. These counts move charge from anions to cations, so they compare only between sites with like neighbours, and to about 0.03 electron. A positive imbalance makes Vzz more positive, but uneven p orbitals, which aren't counted, often outweigh it.", "The gradient at Pt is what is left of large parts that cancel.", "At Y, Ga and Al, a coarser mesh of k-points may change the gradient by up to a quarter, or by 0.04 × 10²¹ V/m² where it is small."]}, "run_times": {"this_property": ["r²SCAN single point with electric field gradients (5 atoms, 4,000 k-points): 68 s on 4 vCPUs (Intel Xeon).", "r²SCAN single point with electric field gradients on a coarser k-mesh as a check (5 atoms, 2,048 k-points): 20 s on 4 vCPUs (Intel Xeon).", "r²SCAN single point (5 atoms, 864 k-points): 14 s on 4 vCPUs (AMD EPYC).", "Together these used 6.8 vCPU-minutes."]}}